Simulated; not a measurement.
{"material": "amorphous SiO₂/largely crystalline HfO₂ with an oxide layer of 75% Po and 25% Ta", "family": "dipole layers between amorphous silica and largely crystalline hafnia", "design": {"dopant": "Po", "codopant": "Ta", "share": 25}, "added_cations_1e14_per_cm2": {"Po": 5.44, "Ta": 1.81}, "method": "Learned potentials made this structure. NEP89 quenched the two films, and PET-MAD relaxed them, and then, with every mass set to 25 u, melted the middle of the stack at 5000 K, held it at 3200 K for 4.5 ps, cooled it to 1400 K in 9 ps and then to 100 K, and relaxed it. r²SCAN at 500 eV (PAW, Γ point, dipole correction) then relaxed it for up to 12 steps, towards 0.12 eV/Å. Atoms tagged 0 stayed where the potentials put them, and those tagged 2 moved as one body. The undoped stacks' and crystalline oxides' values were calculated beforehand in the DFT code, with the same PAW files. A threshold shift is the vacuum step of a blank, which is the same stack with a layer of HfO₂, less this stack's.", "check_against_measurements": "This method missed its check: for six elements, differences between mean shifts were 0.32 V off, where 0.25 was allowed and predicting no change gives 0.44. That supports a large change's direction, and not its size. The other quantities are unchecked. No measured shift was compared for Po.", "limits": "There is no silicon channel, gate metal or fixed charge, and the layer was put at the interface by hand. The potentials have no explicit long-range electrostatics. PET-MAD's energies favour large dipoles more than r²SCAN's do, so it probably exaggerates differences between layers. The slab's free faces can set its gap. The melt's height is fixed by an assumed volume for each oxide, which the added thickness mostly repeats.", "note": "This is one small glass. Its step scatters from glass to glass by 0.6 to 1.2 V, depending on the layer, so only the mean of many is a prediction. A state's shares are as the DFT code divides it among the atoms, and another division would give other shares.", "zero_of_the_shifts": "The blank only adds HfO₂ to HfO₂, which should shift nothing, yet its vacuum step lies 0.26 ± 0.05 V from that of the stack with no layer, for an unknown cause. So the zero of these shifts is unsure by about that much, and those from the blank were mostly more negative than the measured ones.", "threshold_shift_of_all_cells_V": {"mean": -0.857, "standard_error": 0.063, "cells": 126, "mean_from_the_stack_with_no_layer": -0.587}, "r2SCAN": {"vacuum_step_hafnia_less_silica_eV": -1.191, "slab_gap_eV": 3.655, "highest_filled_state_shares": {"O": 0.85, "Si": 0.01, "Hf": 0.02, "Ta": 0.01, "Po": 0.11}, "lowest_empty_state_shares": {"O": 0.49, "Si": 0.02, "Hf": 0.05, "Ta": 0.08, "Po": 0.36}, "threshold_shift_V": -0.705, "largest_force_left_eV_per_angstrom": 0.074, "dopants": {"Po": {"effective_coordination_number": 4.11, "oxygen_bond_angstrom": 2.098, "share_of_its_oxygens_on_Si": 0.42, "share_of_its_oxygens_on_Hf": 0.5}, "Ta": {"effective_coordination_number": 5.26, "oxygen_bond_angstrom": 1.955, "share_of_its_oxygens_on_Si": 0.0, "share_of_its_oxygens_on_Hf": 0.91}}, "Si_O_Si_bridges": 42, "oxygens_on_one_Si": 12, "O_O_bonds": 0}, "structure_from_the_learned_potentials": {"cell_angstrom": [10.5, 10.5, 30.0], "elements": "O O O O Si Si O Si Si Si Si O O Si O O O O Si O O O Si O O O Si Si O Si Si Si Si O O O O Si O O O Si O Si O O O O Si O O O O O O Si Si O Si O O O O O Si O O O O Si O O Hf O O O O O O O O O O O O O O Hf O Hf O Hf O O Hf O O O O O Hf Hf O Hf O O O O O Hf O Hf Hf Hf O Hf O Hf O Hf O O O O O O Hf Hf Hf O Hf O O O Hf Hf Hf O O O O Hf Hf O Ta O O O O O O O O Po O Ta Po O O O O Po O O Po Po O Po O", "tags": "1110011010111111010010010010010001010111011110111000001101001110101001011121111211222112221122121211212122222221122212121212111222121121211211121111111111111111111111111", "positions_angstrom": [[2.133, 3.651, 10.891], [4.436, 3.47, 15.712], [2.727, 2.055, 17.502], [1.158, 9.436, 7.462], [10.282, 9.322, 8.268], [7.704, 4.772, 11.594], [3.865, 8.217, 15.599], [3.871, 9.848, 6.776], [2.15, 3.219, 12.432], [7.702, 5.45, 6.728], [3.431, 0.404, 9.572], [5.014, 7.172, 11.453], [0.688, 5.87, 13.8], [3.082, 4.018, 14.962], [1.825, 3.044, 15.175], [2.686, 1.704, 12.553], [6.388, 6.367, 6.528], [1.525, 9.872, 11.912], [8.786, 3.986, 9.121], [4.925, 8.612, 6.606], [10.318, 4.341, 9.472], [4.45, 1.598, 9.098], [5.206, 7.167, 7.289], [10.291, 1.22, 11.393], [5.641, 7.363, 8.854], [8.546, 9.056, 5.688], [6.005, 8.219, 12.26], [4.771, 2.083, 7.584], [7.656, 3.997, 5.993], [1.248, 4.764, 10.106], [1.164, 9.407, 5.85], [3.706, 4.853, 8.184], [9.131, 0.048, 6.091], [4.739, 5.056, 9.483], [3.899, 6.18, 7.249], [8.006, 3.587, 10.467], [9.299, 10.493, 7.721], [10.131, 1.968, 12.87], [8.916, 8.286, 14.911], [1.134, 7.956, 16.039], [9.624, 7.906, 7.808], [0.738, 0.11, 10.712], [0.947, 6.003, 11.119], [8.692, 8.388, 13.312], [3.88, 10.412, 11.063], [0.422, 7.996, 5.442], [1.852, 0.818, 9.737], [7.0, 5.893, 10.668], [5.557, 6.339, 10.12], [3.931, 3.467, 7.353], [6.352, 2.299, 7.452], [4.395, 0.877, 6.541], [0.125, 0.099, 5.385], [2.744, 9.601, 5.592], [0.568, 3.269, 12.816], [2.897, 0.125, 12.36], [9.46, 7.758, 6.172], [9.95, 7.74, 12.496], [7.792, 2.586, 6.799], [8.871, 6.288, 5.952], [6.733, 4.283, 12.762], [7.759, 0.812, 14.896], [5.394, 8.936, 13.576], [8.246, 1.367, 5.809], [4.422, 9.463, 14.753], [8.867, 2.793, 8.01], [8.586, 9.919, 12.75], [2.251, 5.004, 8.883], [7.91, 5.144, 8.333], [10.427, 6.191, 12.403], [3.472, 9.816, 8.364], [10.406, 9.522, 9.853], [4.289, 3.906, 20.452], [1.037, 0.714, 19.077], [1.448, 9.435, 24.612], [2.881, 5.534, 15.585], [5.324, 3.088, 18.211], [6.131, 7.776, 18.616], [3.064, 9.645, 20.992], [6.691, 5.936, 24.615], [5.465, 5.259, 19.463], [5.97, 0.699, 18.801], [1.763, 7.684, 22.796], [9.506, 9.439, 24.563], [9.502, 5.944, 24.57], [8.315, 4.042, 18.909], [0.144, 2.489, 17.217], [5.543, 0.687, 24.184], [4.293, 4.194, 22.602], [8.135, 5.94, 23.093], [8.405, 9.391, 20.924], [9.737, 7.72, 20.438], [4.293, 0.687, 22.598], [7.018, 4.189, 22.8], [9.733, 7.934, 16.692], [7.018, 0.688, 22.799], [7.052, 4.881, 16.541], [4.249, 5.947, 24.561], [10.084, 10.277, 16.62], [3.055, 2.259, 20.625], [5.547, 4.188, 24.187], [4.559, 0.55, 20.487], [7.017, 7.688, 22.802], [9.567, 4.37, 20.48], [1.766, 0.687, 22.795], [9.545, 0.688, 22.609], [9.505, 2.438, 24.564], [6.692, 9.438, 24.615], [1.763, 4.19, 22.79], [2.881, 9.436, 23.079], [4.25, 9.439, 24.552], [9.929, 0.693, 20.506], [2.01, 9.372, 19.356], [0.3, 0.686, 24.19], [9.544, 4.19, 22.61], [5.542, 7.688, 24.188], [6.1, 1.35, 12.727], [0.301, 4.187, 24.191], [7.344, 9.638, 17.077], [0.298, 7.685, 24.194], [0.36, 2.603, 20.483], [1.447, 5.933, 24.614], [8.856, 3.487, 15.046], [1.448, 2.44, 24.607], [0.441, 5.998, 20.792], [8.412, 2.46, 20.973], [8.986, 4.165, 16.894], [2.883, 5.938, 23.082], [8.133, 9.438, 23.092], [4.25, 2.439, 24.552], [1.851, 5.981, 19.413], [6.692, 2.438, 24.611], [3.633, 10.495, 18.652], [7.363, 7.553, 12.851], [8.135, 2.438, 23.09], [4.559, 1.278, 17.361], [2.882, 2.44, 23.077], [3.296, 7.565, 19.145], [5.735, 9.417, 20.626], [9.545, 7.685, 22.609], [8.426, 6.038, 20.947], [7.208, 2.365, 19.284], [7.234, 9.398, 19.131], [4.292, 7.686, 22.6], [8.343, 0.576, 16.59], [9.131, 5.272, 12.139], [0.426, 4.45, 18.776], [3.145, 4.146, 13.328], [3.16, 5.686, 20.97], [7.678, 2.262, 17.199], [3.168, 10.028, 13.826], [5.673, 2.399, 20.714], [8.862, 8.18, 18.646], [5.229, 4.947, 17.244], [0.832, 7.7, 18.838], [1.464, 2.721, 18.854], [7.434, 0.564, 11.493], [8.554, 0.705, 19.02], [8.54, 2.25, 12.766], [0.436, 9.407, 20.718], [9.613, 6.005, 16.76], [1.18, 1.207, 15.868], [4.811, 0.216, 15.719], [6.387, 9.333, 11.14], [2.205, 7.201, 14.551], [7.064, 2.781, 14.209], [0.058, 1.056, 14.138], [5.055, 7.31, 20.242], [2.863, 4.205, 18.91]]}, "structure_after_r2SCAN": {"cell_angstrom": [10.5, 10.5, 30.0], "elements": "O O O O Si Si O Si Si Si Si O O Si O O O O Si O O O Si O O O Si Si O Si Si Si Si O O O O Si O O O Si O Si O O O O Si O O O O O O Si Si O Si O O O O O Si O O O O Si O O Hf O O O O O O O O O O O O O O Hf O Hf O Hf O O Hf O O O O O Hf Hf O Hf O O O O O Hf O Hf Hf Hf O Hf O Hf O Hf O O O O O O Hf Hf Hf O Hf O O O Hf Hf Hf O O O O Hf Hf O Ta O O O O O O O O Po O Ta Po O O O O Po O O Po Po O Po O", "tags": "1110011010111111010010010010010001010111011110111000001101001110101001011121111211222112221122121211212122222221122212121212111222121121211211121111111111111111111111111", "positions_angstrom": [[2.118, 3.587, 10.898], [4.285, 3.274, 15.751], [2.495, 1.757, 17.477], [1.158, 9.436, 7.462], [10.282, 9.322, 8.268], [7.664, 4.694, 11.596], [3.836, 8.045, 15.543], [3.871, 9.848, 6.776], [2.104, 3.121, 12.433], [7.702, 5.45, 6.728], [3.433, 0.4, 9.566], [4.97, 7.087, 11.451], [0.631, 5.752, 13.8], [2.925, 3.829, 15.023], [1.678, 2.849, 15.221], [2.67, 1.616, 12.577], [6.388, 6.367, 6.528], [1.522, 9.806, 11.869], [8.786, 3.986, 9.121], [4.925, 8.612, 6.606], [10.321, 4.32, 9.477], [4.45, 1.598, 9.098], [5.206, 7.167, 7.289], [10.249, 1.14, 11.363], [5.641, 7.363, 8.854], [8.546, 9.056, 5.688], [5.988, 8.115, 12.247], [4.771, 2.083, 7.584], [7.656, 3.997, 5.993], [1.256, 4.721, 10.107], [1.164, 9.407, 5.85], [3.706, 4.853, 8.184], [9.131, 0.048, 6.091], [4.748, 5.032, 9.461], [3.899, 6.18, 7.249], [7.986, 3.539, 10.445], [9.299, 10.493, 7.721], [10.076, 1.86, 12.846], [8.863, 8.096, 14.904], [1.079, 7.774, 16.012], [9.624, 7.906, 7.808], [0.736, 0.066, 10.69], [0.956, 5.933, 11.149], [8.661, 8.258, 13.31], [3.887, 10.38, 11.045], [0.422, 7.996, 5.442], [1.85, 0.805, 9.74], [6.977, 5.836, 10.672], [5.553, 6.311, 10.103], [3.931, 3.467, 7.353], [6.352, 2.299, 7.452], [4.395, 0.877, 6.541], [0.125, 0.099, 5.385], [2.744, 9.601, 5.592], [0.524, 3.155, 12.807], [2.892, 0.041, 12.335], [9.46, 7.758, 6.172], [9.939, 7.647, 12.5], [7.792, 2.586, 6.799], [8.871, 6.288, 5.952], [6.714, 4.173, 12.767], [7.749, 0.684, 14.889], [5.405, 8.837, 13.573], [8.246, 1.367, 5.809], [4.37, 9.305, 14.713], [8.867, 2.793, 8.01], [8.546, 9.794, 12.759], [2.251, 5.004, 8.883], [7.91, 5.144, 8.333], [10.399, 6.094, 12.404], [3.472, 9.816, 8.364], [10.399, 9.479, 9.85], [4.018, 3.62, 20.379], [0.787, 0.432, 19.044], [1.138, 9.124, 24.531], [2.74, 5.343, 15.674], [5.098, 2.854, 18.21], [5.854, 7.462, 18.564], [2.792, 9.336, 20.907], [6.38, 5.625, 24.534], [5.202, 5.003, 19.467], [5.728, 0.424, 18.749], [1.452, 7.373, 22.714], [9.195, 9.128, 24.481], [9.192, 5.633, 24.488], [8.045, 3.78, 18.886], [-0.09, 2.189, 17.172], [5.232, 0.376, 24.102], [3.982, 3.883, 22.521], [7.824, 5.629, 23.012], [8.116, 9.091, 20.826], [9.439, 7.431, 20.356], [3.982, 0.376, 22.516], [6.708, 3.878, 22.718], [9.66, 7.689, 16.693], [6.707, 0.377, 22.718], [6.888, 4.661, 16.54], [3.938, 5.636, 24.479], [9.949, 10.016, 16.64], [2.748, 1.98, 20.498], [5.236, 3.877, 24.106], [4.302, 0.24, 20.425], [6.706, 7.377, 22.72], [9.299, 4.087, 20.426], [1.455, 0.376, 22.714], [9.234, 0.377, 22.528], [9.194, 2.127, 24.483], [6.381, 9.127, 24.534], [1.453, 3.88, 22.708], [2.57, 9.125, 22.998], [3.939, 9.128, 24.471], [9.66, 0.384, 20.441], [1.752, 9.091, 19.265], [-0.01, 0.375, 24.109], [9.234, 3.88, 22.529], [5.232, 7.376, 24.106], [6.074, 1.192, 12.71], [-0.01, 3.876, 24.11], [7.095, 9.442, 16.979], [-0.012, 7.374, 24.112], [0.079, 2.314, 20.434], [1.136, 5.622, 24.532], [8.753, 3.338, 15.052], [1.137, 2.129, 24.525], [0.16, 5.723, 20.675], [8.134, 2.137, 20.902], [8.834, 3.943, 16.907], [2.573, 5.627, 23.001], [7.822, 9.127, 23.01], [3.94, 2.128, 24.47], [1.579, 5.707, 19.308], [6.381, 2.127, 24.53], [3.395, 10.205, 18.578], [7.336, 7.428, 12.83], [7.824, 2.127, 23.008], [4.35, 1.053, 17.331], [2.571, 2.128, 22.996], [3.02, 7.28, 19.079], [5.467, 9.126, 20.555], [9.235, 7.374, 22.528], [8.138, 5.742, 20.87], [6.955, 2.085, 19.229], [6.95, 9.084, 19.011], [3.982, 7.376, 22.518], [8.198, 0.342, 16.605], [9.103, 5.186, 12.122], [0.154, 4.136, 18.696], [3.041, 4.037, 13.399], [2.863, 5.401, 20.883], [7.447, 2.028, 17.155], [3.133, 9.858, 13.766], [5.38, 2.098, 20.664], [8.593, 7.907, 18.552], [5.087, 4.729, 17.263], [0.547, 7.425, 18.687], [1.23, 2.43, 18.847], [7.42, 0.415, 11.501], [8.325, 0.42, 18.922], [8.487, 2.132, 12.742], [0.164, 9.088, 20.625], [9.509, 5.768, 16.73], [0.999, 0.991, 15.842], [4.695, 0.082, 15.671], [6.37, 9.215, 11.115], [2.17, 6.99, 14.58], [7.009, 2.616, 14.174], [-0.008, 0.904, 14.078], [4.752, 7.051, 20.206], [2.604, 3.94, 18.826]]}, "run_times": ["melt and quench of 2 cells with the learned potential PET-MAD, 64 runs (169 atoms): 2,143 to 4,948 s each on 4 vCPUs (AMD EPYC, Intel Xeon).", "r²SCAN relaxation, 128 runs (169 atoms): 543 to 2,041 s each on 16 vCPUs (AMD EPYC, Intel Xeon).", "HSE06 single point, 4 runs (169 atoms): 779 to 1,603 s each on 16 vCPUs (AMD EPYC)."]}